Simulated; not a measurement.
{"step": "Ni(CH2CHCH2)* + O* → Ni* + CH2CHCH2O*", "face": "Ni(111)", "about": "Part of a network of reactions for the thermal atomic layer deposition of Ni on itself. The slab was cut from the crystal at rev-vdW-DF2's lattice (a = 3.497 Å), and is 6.1 Å thick, with its lowest 50% of atoms held. It's a magnet in rev-vdW-DF2, with up to 0.7 μB on an atom, and the learned potentials that proposed its structures take no spin. In rev-vdW-DF2's tests of this slab with Cl, CO and an adatom, a finer k-mesh than the energies' moved an energy of adsorption by up to 0.01 eV (0.8%), a wider cell (where the site was the same) by 0.007 eV (0.4%), and more held layers by 0.01 eV (0.6%), where the percentages are of those energies' mean size. r²SCAN+rVV10 makes the clean slab a stronger magnet than rev-vdW-DF2 does (0.81 μB an atom against 0.65), and can stand apart on it: counted from CH₄ and H₂, it puts a C atom 0.48 eV higher, against at most 0.13 on the pure metals without spin.", "method": "Plane-wave PAW DFT in our DFT code. rev-vdW-DF2 made the structures and vibrations, from starts that learned potentials proposed, and r²SCAN+rVV10, optB88-vdW and RPBE are single points on those structures. optB88-vdW is close kin to rev-vdW-DF2, so their agreement shows little, and RPBE has no dispersion, so it binds large fragments too weakly. A star marks what is adsorbed. Each fragment is alone in its cell on a clean face, where a film that grows is crowded and rough. Energies are electronic, with no zero-point energy unless they say so. The slab is Ni64, with its lowest 32 atoms held, in a cell of 0.85 nm² by 22.5 Å, with a dipole correction. Its k-mesh is 2×2 shifted for structures and 3×3 shifted for energies, which are extrapolated from a Gaussian smearing of 0.2 eV. Each energy had a search for lower electronic states. rev-vdW-DF2's also tested for a magnet, and the other methods have spin only where it found one. Wavenumbers are with the slab held still, so by the reduced mass the stretch of a bond to one of its atoms is too low, by up to about half where that atom is much the lighter. Reactants and products are each at their lowest found, and apart, from runs that aren't among those timed here. Atoms count as bonded within 1.22 times the sum of their covalent radii plus 0.1 Å, and hollows of different stacking aren't told apart.", "search": "The learned potential PET-MAD began 32 scans, and refined the lowest, which it also tried at 24 other places. Another learned potential climbed from 32 copies of the lowest tops. DFT tried 3 of the lowest paths, and a lower one may exist. Moves between sites and conformers are taken to be faster than the step. One calculator jumped between all these structures, which is the likely cause of any warning on its trajectory's energy.", "known_errors": ["Against 15 barriers of small molecules on Ru, Rh, Ir and NiAl, derived from measurements (three are those of functionals that match molecular beams, one of them RPBE), the mean absolute error was 0.41 eV (46% of the mean size) in rev-vdW-DF2, 0.50 (55%) in r²SCAN+rVV10, 0.35 (39%) in optB88-vdW and 0.16 (18%) in RPBE. On average rev-vdW-DF2 put the 7 from the gas 0.56 eV (77%) too low, the 5 splittings on the surface 0.29 eV (31%) too low and the 3 recombinations 0.28 eV (22%) too high. In rev-vdW-DF2, 29 differences between them of over 0.2 eV (0.87 on average) were 58% off, and 86% had the right sign. So rev-vdW-DF2 missed our pass mark (0.2 eV and 25%, with differences under 50% off and 85% right in sign). RPBE met it. Trends between faces are barely tested. No measured case had a halogen, a precursor or a large ligand, or was on Mo or a silicide.", "In all 26 whole reactions that were checked against tabulated enthalpies (of metal halides, carbonyls and RuO₄), all four methods put the way from the gaseous precursor to the film too far uphill, by a mean 1.6 to 1.9 eV a molecule (47% to 57% of the mean size). Their spread doesn't show this error, and how it's shared among the steps is unknown.", "A random 162 steps were searched again on PET-MAD alone, about three times as hard and from another seed. In rev-vdW-DF2 its top was over 0.1 eV lower (about 14% of a typical barrier) in 24, and that much higher in 11. Only 10 of the lower ones were converged saddles that lead to the products, and those were at most 0.5 eV lower.", "As a test of the program alone, VASP made r²SCAN+rVV10 single points on the same structures for 1099 steps of smaller fragments without spin. Its barriers differed from our DFT code's by a mean 0.004 eV (0.6% of their mean size), and by at most 0.03."], "outcome": "On the lowest proposed path DFT couldn't converge this step's saddle, so the barrier is only an estimate, which may be too high or too low. The top is no stationary point: DFT relaxed it with its reacting coordinates held where PET-MAD's path was highest, and with springs on any other bond within the adsorbate that was about to part. ", "reaction_energy_eV": {"rev-vdW-DF2": 0.8, "r²SCAN+rVV10": 0.54, "optB88-vdW": 0.86, "RPBE": 1.27, "range": "0.73 eV, 84% of their mean size (0.32 eV without RPBE)", "signs": "agree"}, "in_rev-vdW-DF2": {"apart": {"Ni(CH2CHCH2)*": "Ni to 3 Ni", "O*": "O to 3 Ni", "Ni*": "Ni to 3 Ni", "CH2CHCH2O*": "C to 2 Ni; C to 1 Ni; O to 3 Ni"}, "at_the_top": {"bonds_to_the_slab_Å": {"Ni1–Ni(s)": [2.25, 2.3, 2.32], "C5–Ni(s)": [2.16], "C7–Ni(s)": [2.0], "O10–Ni(s)": [1.88, 1.89, 1.94]}, "own_bonds_Å": {"C2–C5": 1.43, "C5–C7": 1.45}, "bader_charge_e": -0.76, "bader_charges_e": {"Ni1": 0.03, "C2": 0.13, "C5": -0.12, "C7": -0.13, "O10": -0.88}, "work_function_eV": {"clean": 5.33, "with_it": 4.26}, "d_band_centre_of_the_bonded_atoms_when_clean_eV": -1.46, "moment_of_the_cell_μB": {"clean": 41.45, "with_it": 41.59}, "largest_move_of_a_slab_atom_Å": 0.17, "wavenumbers_cm-1": "457i 88 92 111 119 139 221 249 338 357 383 435 461 624 681 844 895 930 968 1052 1139 1166 1328 1403 1431 2921 2948 3025 3030 3122"}}, "run_times": ["a search for a fragment's poses with the learned potential PET-MAD (73 atoms): 407 s on 16 vCPUs (AMD EPYC).", "a search for a step's saddles with the learned potential PET-MAD (74 atoms): 3,496 s on 16 vCPUs (Intel Xeon).", "rev-vdW-DF2 search for a saddle and its ends in our DFT code, with the learned potential PET-MAD choosing the steps (74 atoms): 9,443 s on 16 vCPUs (Intel Xeon).", "rev-vdW-DF2 relaxation of a slab in our DFT code (64 atoms): 78 s on 16 vCPUs (AMD EPYC).", "rev-vdW-DF2 single point on a slab in our DFT code, with a search for lower electronic states, 3 runs (64 to 74 atoms): 145 to 296 s each on 16 vCPUs (AMD EPYC, Intel Xeon).", "r²SCAN+rVV10 single point on a slab in our DFT code, with a search for lower electronic states, 2 runs (64 to 74 atoms): 413 to 550 s each on 16 vCPUs (AMD EPYC, Intel Xeon).", "optB88-vdW single point on a slab in our DFT code, with a search for lower electronic states, 2 runs (64 to 74 atoms): 158 to 497 s each on 16 vCPUs (AMD EPYC, Intel Xeon).", "RPBE single point on a slab in our DFT code, with a search for lower electronic states, 2 runs (64 to 74 atoms): 186 to 316 s each on 16 vCPUs (AMD EPYC, Intel Xeon).", "searches for saddles and their ends with a learned potential, and not DFT (74 atoms): 19 s on one shared H100.", "rev-vdW-DF2 force constants of an adsorbate by finite differences in our DFT code, 2 runs (74 atoms): 588 to 622 s each on 16 vCPUs (AMD EPYC)."]}